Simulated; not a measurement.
{"material": "amorphous SiO₂/largely crystalline HfO₂ with an oxide layer of 75% Sn and 25% W", "family": "dipole layers between amorphous silica and largely crystalline hafnia", "design": {"dopant": "Sn", "codopant": "W", "share": 25}, "added_cations_1e14_per_cm2": {"Sn": 5.44, "W": 1.81}, "method": "Learned potentials made this structure. NEP89 quenched the two films, and PET-MAD relaxed them, and then, with every mass set to 25 u, melted the middle of the stack at 5000 K, held it at 3200 K for 4.5 ps, cooled it to 1400 K in 9 ps and then to 100 K, and relaxed it. r²SCAN at 500 eV (PAW, Γ point, dipole correction) then relaxed it for up to 12 steps, towards 0.12 eV/Å. Atoms tagged 0 stayed where the potentials put them, and those tagged 2 moved as one body. The undoped stacks' and crystalline oxides' values were calculated beforehand in the DFT code, with the same PAW files. A threshold shift is the vacuum step of a blank, which is the same stack with a layer of HfO₂, less this stack's.", "check_against_measurements": "This method missed its check: for six elements, differences between mean shifts were 0.32 V off, where 0.25 was allowed and predicting no change gives 0.44. That supports a large change's direction, and not its size. The other quantities are unchecked. No measured shift was compared for Sn. No measured shift was compared for W.", "limits": "There is no silicon channel, gate metal or fixed charge, and the layer was put at the interface by hand. The potentials have no explicit long-range electrostatics. PET-MAD's energies favour large dipoles more than r²SCAN's do, so it probably exaggerates differences between layers. The slab's free faces can set its gap. The melt's height is fixed by an assumed volume for each oxide, which the added thickness mostly repeats.", "note": "This is one small glass. Its step scatters from glass to glass by 0.6 to 1.2 V, depending on the layer, so only the mean of many is a prediction. A state's shares are as the DFT code divides it among the atoms, and another division would give other shares.", "zero_of_the_shifts": "The blank only adds HfO₂ to HfO₂, which should shift nothing, yet its vacuum step lies 0.26 ± 0.05 V from that of the stack with no layer, for an unknown cause. So the zero of these shifts is unsure by about that much, and those from the blank were mostly more negative than the measured ones. This layer's mean shift is negative from the blank and positive from the stack with no layer, so the calculation doesn't show which way it moves a threshold.", "threshold_shift_of_all_cells_V": {"mean": -0.111, "standard_error": 0.076, "cells": 116, "mean_from_the_stack_with_no_layer": 0.153}, "r2SCAN": {"vacuum_step_hafnia_less_silica_eV": -1.694, "slab_gap_eV": 2.753, "highest_filled_state_shares": {"O": 0.94, "Si": 0.0, "Hf": 0.06, "W": 0.0, "Sn": 0.0}, "lowest_empty_state_shares": {"O": 0.4, "Si": 0.0, "Hf": 0.04, "W": 0.49, "Sn": 0.06}, "threshold_shift_V": 0.404, "largest_force_left_eV_per_angstrom": 0.153, "dopants": {"Sn": {"effective_coordination_number": 4.57, "oxygen_bond_angstrom": 2.0, "share_of_its_oxygens_on_Si": 0.21, "share_of_its_oxygens_on_Hf": 0.46}, "W": {"effective_coordination_number": 4.71, "oxygen_bond_angstrom": 1.857, "share_of_its_oxygens_on_Si": 0.1, "share_of_its_oxygens_on_Hf": 0.4}}, "Si_O_Si_bridges": 45, "oxygens_on_one_Si": 6, "O_O_bonds": 0}, "structure_from_the_learned_potentials": {"cell_angstrom": [10.5, 10.5, 30.0], "elements": "O Si O Si O O O Si Si Si Si O O O O O O O Si O O O O O O O O Si Si O O O Si Si Si Si O O O O O Si O Si Si O O Si O O O Si Si Si O O Si O O O O O O O O O O Si Si O O Si O O O Hf Hf O O O O Hf Hf O O Hf O O O Hf Hf O Hf O O O O O O Hf Hf Hf O Hf Hf O O O O O O O O O Hf Hf Hf O O O O Hf Hf O O O Hf O O Hf O Hf Hf O Hf O O O O Hf O O O O O O W Sn O Sn W O O O Sn O Sn O O O O Sn O O Sn O O O O O", "tags": "00011100100010000111001100100010110000110000111000011111110011111011111012211122112222122111112111222211121111111112222122222211112121212212222211111111111111111111111111", "positions_angstrom": [[5.39, 8.342, 5.968], [2.246, 3.444, 6.051], [2.34, 6.485, 8.035], [2.244, 8.989, 11.678], [9.143, 5.361, 10.758], [5.443, 10.278, 12.371], [1.194, 2.421, 5.334], [0.856, 8.887, 6.55], [7.677, 4.959, 10.192], [4.861, 2.137, 6.666], [2.404, 6.354, 6.406], [0.125, 1.775, 7.659], [9.523, 9.254, 10.474], [1.341, 10.381, 6.112], [5.27, 7.155, 8.283], [6.27, 3.005, 6.678], [5.158, 4.375, 8.526], [3.367, 3.66, 10.199], [1.18, 1.278, 11.436], [5.692, 7.527, 12.815], [3.773, 2.955, 5.759], [7.704, 4.504, 8.562], [1.296, 2.546, 12.423], [4.036, 6.026, 11.187], [3.962, 6.274, 6.038], [1.108, 8.76, 8.147], [2.352, 8.131, 10.298], [6.443, 4.4, 7.531], [5.823, 9.786, 6.581], [7.312, 9.922, 5.992], [7.309, 0.203, 10.496], [1.628, 7.661, 5.811], [5.382, 6.894, 11.344], [7.438, 3.377, 12.729], [0.986, 2.712, 8.639], [5.941, 8.342, 9.139], [6.418, 5.698, 6.538], [5.719, 9.681, 8.21], [0.777, 8.644, 12.312], [10.286, 0.602, 12.01], [4.353, 1.982, 8.217], [0.433, 1.247, 6.155], [5.031, 0.62, 6.108], [8.786, 10.09, 6.545], [9.95, 9.511, 11.999], [5.164, 8.295, 10.52], [3.384, 8.608, 12.721], [1.553, 7.498, 9.049], [9.752, 8.802, 6.282], [9.444, 0.815, 5.693], [1.853, 4.984, 5.716], [3.032, 4.765, 11.337], [0.147, 5.237, 10.195], [4.902, 8.953, 13.204], [5.119, 0.071, 17.239], [3.35, 4.157, 12.763], [6.225, 0.94, 11.502], [6.495, 4.29, 13.703], [0.121, 3.906, 9.286], [8.699, 10.322, 8.16], [7.535, 8.295, 9.305], [6.624, 6.131, 10.631], [8.997, 3.59, 13.121], [0.262, 6.655, 9.453], [1.309, 1.745, 9.895], [2.088, 3.343, 7.65], [1.444, 5.172, 11.207], [8.259, 9.723, 9.593], [4.636, 3.002, 9.438], [7.237, 3.739, 11.141], [6.974, 1.808, 12.667], [5.295, 6.881, 6.681], [5.92, 3.992, 20.925], [7.868, 0.528, 24.662], [7.54, 9.278, 22.849], [10.025, 5.797, 20.581], [2.203, 0.704, 19.301], [9.353, 9.143, 18.434], [10.309, 0.533, 24.611], [5.011, 9.285, 22.653], [1.089, 4.261, 17.419], [5.224, 5.948, 20.519], [1.177, 4.028, 23.138], [2.617, 4.027, 24.664], [5.058, 7.533, 24.611], [9.014, 5.778, 24.238], [4.903, 9.083, 14.794], [7.868, 4.028, 24.666], [2.29, 2.278, 22.85], [1.098, 2.298, 16.766], [2.074, 4.012, 19.312], [1.381, 9.192, 19.091], [7.486, 3.972, 18.69], [4.038, 0.202, 19.826], [2.618, 0.527, 24.664], [9.116, 5.477, 18.285], [0.776, 2.252, 18.943], [6.46, 7.123, 16.691], [7.54, 2.28, 22.85], [3.762, 5.778, 24.239], [3.763, 9.277, 24.238], [6.427, 4.03, 23.139], [0.956, 7.521, 21.035], [2.496, 7.397, 19.184], [7.856, 7.488, 18.375], [2.29, 9.278, 22.849], [0.926, 4.09, 20.949], [7.978, 6.724, 14.43], [5.75, 2.691, 18.66], [1.451, 0.346, 17.217], [10.173, 2.019, 15.466], [9.073, 0.401, 20.658], [8.819, 9.066, 13.096], [3.522, 5.422, 19.448], [9.736, 2.238, 20.395], [1.176, 0.528, 23.138], [9.014, 2.279, 24.239], [10.309, 4.034, 24.608], [10.263, 2.285, 22.654], [6.334, 7.554, 21.112], [7.868, 7.528, 24.663], [1.178, 7.528, 23.136], [9.013, 9.278, 24.238], [2.618, 7.527, 24.662], [10.262, 9.288, 22.652], [10.261, 5.787, 22.652], [5.386, 9.26, 20.438], [10.3, 5.129, 15.444], [1.95, 3.26, 15.065], [5.052, 2.126, 20.542], [2.29, 5.777, 22.849], [10.144, 9.252, 20.467], [6.427, 7.528, 23.138], [4.572, 5.486, 15.42], [6.427, 0.528, 23.137], [8.93, 7.47, 20.227], [7.54, 5.778, 22.852], [10.309, 7.533, 24.608], [9.146, 7.293, 16.633], [3.763, 2.277, 24.24], [5.012, 2.284, 22.655], [5.058, 4.032, 24.61], [5.058, 0.53, 24.61], [5.011, 5.787, 22.654], [7.154, 4.236, 16.744], [4.838, 2.37, 15.167], [8.686, 8.355, 14.837], [3.817, 3.915, 14.576], [3.934, 7.757, 20.479], [4.884, 1.929, 17.042], [10.497, 5.816, 17.053], [6.357, 8.774, 18.713], [5.334, 1.979, 10.555], [3.025, 2.384, 17.668], [6.577, 5.512, 15.358], [1.113, 0.47, 20.945], [0.378, 9.162, 17.174], [6.23, 0.548, 21.04], [2.305, 0.106, 11.502], [6.68, 5.896, 19.144], [8.628, 2.402, 18.756], [5.204, 8.697, 16.721], [3.138, 2.551, 20.242], [8.804, 4.167, 20.554], [0.179, 3.123, 13.938], [10.356, 9.087, 15.259], [3.625, 8.041, 17.714], [7.538, 9.346, 15.62], [0.953, 5.925, 19.08], [1.173, 7.254, 17.004]]}, "structure_after_r2SCAN": {"cell_angstrom": [10.5, 10.5, 30.0], "elements": "O Si O Si O O O Si Si Si Si O O O O O O O Si O O O O O O O O Si Si O O O Si Si Si Si O O O O O Si O Si Si O O Si O O O Si Si Si O O Si O O O O O O O O O O Si Si O O Si O O O Hf Hf O O O O Hf Hf O O Hf O O O Hf Hf O Hf O O O O O O Hf Hf Hf O Hf Hf O O O O O O O O O Hf Hf Hf O O O O Hf Hf O O O Hf O O Hf O Hf Hf O Hf O O O O Hf O O O O O O W Sn O Sn W O O O Sn O Sn O O O O Sn O O Sn O O O O O", "tags": "00011100100010000111001100100010110000110000111000011111110011111011111012211122112222122111112111222211121111111112222122222211112121212212222211111111111111111111111111", "positions_angstrom": [[5.39, 8.342, 5.968], [2.246, 3.444, 6.051], [2.34, 6.485, 8.035], [2.316, 8.977, 11.66], [9.168, 5.36, 10.775], [5.468, 10.22, 12.305], [1.194, 2.421, 5.334], [0.856, 8.887, 6.55], [7.727, 4.917, 10.181], [4.861, 2.137, 6.666], [2.404, 6.354, 6.406], [0.125, 1.775, 7.659], [9.556, 9.224, 10.448], [1.341, 10.381, 6.112], [5.27, 7.155, 8.283], [6.27, 3.005, 6.678], [5.158, 4.375, 8.526], [3.408, 3.609, 10.274], [1.237, 1.256, 11.377], [5.716, 7.43, 12.778], [3.773, 2.955, 5.759], [7.704, 4.504, 8.562], [1.332, 2.599, 12.261], [4.04, 6.02, 11.083], [3.962, 6.274, 6.038], [1.108, 8.76, 8.147], [2.399, 8.132, 10.273], [6.443, 4.4, 7.531], [5.823, 9.786, 6.581], [7.312, 9.922, 5.992], [7.316, 0.138, 10.436], [1.628, 7.661, 5.811], [5.404, 6.829, 11.301], [7.554, 3.224, 12.637], [0.986, 2.712, 8.639], [5.941, 8.342, 9.139], [6.418, 5.698, 6.538], [5.719, 9.681, 8.21], [0.849, 8.615, 12.271], [10.363, 0.564, 11.986], [4.353, 1.982, 8.217], [0.433, 1.247, 6.155], [5.031, 0.62, 6.108], [8.786, 10.09, 6.545], [10.018, 9.473, 11.962], [5.198, 8.262, 10.528], [3.433, 8.597, 12.738], [1.553, 7.498, 9.049], [9.752, 8.802, 6.282], [9.444, 0.815, 5.693], [1.853, 4.984, 5.716], [3.05, 4.772, 11.349], [0.167, 5.235, 10.2], [4.989, 8.888, 13.148], [5.22, -0.193, 17.214], [3.355, 4.385, 12.864], [6.255, 0.868, 11.439], [6.498, 4.115, 13.554], [0.121, 3.906, 9.286], [8.699, 10.322, 8.16], [7.541, 8.253, 9.278], [6.638, 6.038, 10.628], [9.048, 3.444, 13.169], [0.266, 6.659, 9.466], [1.364, 1.7, 9.836], [2.088, 3.343, 7.65], [1.471, 5.174, 11.188], [8.287, 9.668, 9.567], [4.652, 2.991, 9.44], [7.376, 3.624, 11.066], [7.074, 1.677, 12.585], [5.295, 6.881, 6.681], [6.609, 3.569, 20.528], [8.578, 0.121, 24.289], [8.25, 8.871, 22.475], [10.674, 5.369, 20.203], [2.871, 0.31, 18.936], [9.941, 8.714, 18.092], [11.019, 0.126, 24.238], [5.722, 8.878, 22.279], [1.487, 3.843, 17.035], [5.842, 5.545, 20.176], [1.888, 3.621, 22.764], [3.327, 3.62, 24.291], [5.768, 7.126, 24.237], [9.724, 5.371, 23.864], [5.141, 9.02, 14.728], [8.578, 3.621, 24.293], [3.001, 1.871, 22.476], [1.558, 1.849, 16.407], [2.714, 3.61, 18.844], [1.955, 8.804, 18.734], [8.069, 3.545, 18.438], [4.56, -0.221, 19.825], [3.328, 0.12, 24.29], [9.713, 5.084, 18.021], [1.393, 1.809, 18.6], [6.767, 6.762, 16.538], [8.25, 1.873, 22.477], [4.473, 5.371, 23.865], [4.474, 8.87, 23.864], [7.138, 3.623, 22.765], [1.651, 7.1, 20.656], [3.096, 6.993, 18.969], [8.398, 7.124, 18.112], [3.0, 8.871, 22.476], [1.607, 3.719, 20.536], [8.138, 6.49, 14.214], [6.341, 2.278, 18.312], [2.068, -0.074, 16.803], [10.476, 1.73, 15.283], [9.723, -0.007, 20.312], [8.917, 8.946, 13.052], [4.124, 5.036, 19.127], [10.402, 1.827, 20.056], [1.887, 0.121, 22.765], [9.724, 1.872, 23.866], [11.019, 3.627, 24.234], [10.973, 1.878, 22.28], [6.999, 7.161, 20.728], [8.579, 7.121, 24.29], [1.888, 7.122, 22.762], [9.723, 8.871, 23.865], [3.328, 7.12, 24.288], [10.972, 8.88, 22.278], [10.972, 5.38, 22.279], [5.997, 8.881, 20.155], [10.758, 4.782, 15.03], [2.378, 2.729, 14.774], [5.666, 1.696, 20.202], [3.0, 5.37, 22.476], [10.77, 8.856, 20.118], [7.138, 7.121, 22.764], [4.882, 4.785, 15.649], [7.137, 0.121, 22.764], [9.582, 7.067, 19.92], [8.251, 5.37, 22.478], [11.019, 7.126, 24.235], [9.498, 6.81, 16.325], [4.473, 1.87, 23.866], [5.723, 1.877, 22.282], [5.768, 3.625, 24.237], [5.769, 0.123, 24.236], [5.722, 5.38, 22.28], [7.716, 3.863, 16.477], [5.24, 1.895, 14.796], [8.918, 8.048, 14.705], [4.197, 3.512, 14.339], [4.584, 7.321, 20.205], [5.373, 1.649, 16.697], [11.003, 5.432, 16.702], [6.923, 8.489, 18.372], [5.368, 1.956, 10.548], [3.532, 2.169, 17.311], [6.836, 5.176, 15.302], [1.763, 0.078, 20.571], [0.976, 8.781, 16.845], [6.915, 0.152, 20.661], [2.373, 0.097, 11.491], [7.293, 5.5, 18.816], [9.242, 1.999, 18.449], [5.682, 8.482, 16.564], [3.775, 2.167, 19.82], [9.456, 3.758, 20.254], [0.329, 3.046, 13.881], [10.608, 8.758, 15.065], [4.091, 7.71, 17.458], [7.805, 8.99, 15.638], [1.557, 5.575, 18.615], [1.605, 6.868, 16.476]]}, "run_times": ["melt and quench of 2 cells with the learned potential PET-MAD, 64 runs (170 atoms): 2,104 to 5,144 s each on 4 vCPUs (AMD EPYC, Intel Xeon).", "r²SCAN relaxation, 128 runs (170 atoms): 124 to 938 s each on 16 vCPUs (AMD EPYC, Intel Xeon).", "HSE06 single point, 3 runs (170 atoms): 432 to 1,078 s each on 16 vCPUs (AMD EPYC, Intel Xeon)."]}